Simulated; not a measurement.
{"formula": "K4CaPu3O12", "space_group": "Im-3m", "property": "magnetic ground state among collinear orders", "method": {"name": "r²SCAN", "program": "dft", "known_error": "On compounds of Ce, Yb and the actinides in our tests, it told rightly whether a magnet has a net moment or is an antiferromagnet in 29 of 41, and gave moments to 30 of 43 that have no magnetic order."}, "notes": ["The moments are spins alone, and a site's is that within a sphere whose radius is about 0.4 of its atom's shortest bond.", "A label such as O1 counts that element's sites, in the structure's order.", "The values with spin–orbit coupling rest on a further run, with no atom moved and the spins started along c. All the others leave it out. A small change in an actinide's spin doesn't show that the coupling matters little.", "A partly filled 5f shell has several states in r²SCAN, and a calculation can end in one that is up to 0.1 eV per atom above the lowest, with another gap and another ranking of the magnetic orders.", "The moments on plutonium are the spins alone, without the orbital moment, which opposes the spin and is usually as large or larger. The real moments on plutonium, and their order, may be quite different, or they may vanish.", "r²SCAN puts the filled 5f levels of plutonium too high and the empty ones too low, so the real gap may be much wider than r²SCAN's, as it was by 1.5 to 2 eV in our tests of three dioxides.", "The ground state's two gaps alone don't show whether spin–orbit coupling has inverted the bands.", "With spin–orbit coupling a gap in r²SCAN is usually too narrow, unless the bands are inverted, so it needn't be nearer the real one than the gap without."], "caution": "Some of these results are doubtful; see the notes after them.", "values": {"magnetic_order": "ferromagnetic", "kind_of_order_is_decided_in_this_method": true, "net_moment_μB_per_formula_unit": 6.0, "magnetisation_T": 0.23, "site_moments_μB": {"Pu": 1.95, "O1": -0.1, "O2": -0.12}, "with_spin_orbit": {"sizes_of_spin_moments_μB": {"Pu": 1.79}, "net_spin_moment_μB_per_formula_unit": 5.65}, "without_it_on_the_same_k_points": {"sizes_of_spin_moments_μB": {"Pu": 1.95}, "net_spin_moment_μB_per_formula_unit": 6.0}, "list_of_orders": [{"order": "parallel spins", "energy_meV_per_magnetic_atom": 0}, {"order": "spins opposed in 1/6 of the Pu–Pu pairs at 4.25 Å and 1/3 at 6.02 Å", "energy_meV_per_magnetic_atom": 6.6}, {"order": "spins opposed in 1/3 of the Pu–Pu pairs at 4.25 Å and half at 6.02 Å", "energy_meV_per_magnetic_atom": 13.0}, {"order": "spins opposed in 1/3 of the Pu–Pu pairs at 4.25 Å and 2/3 at 6.02 Å", "energy_meV_per_magnetic_atom": 14.0}, {"order": "spins opposed in all of the Pu–Pu pairs at 4.25 Å and none at 6.02 Å", "energy_meV_per_magnetic_atom": 40}]}, "structure": {"cell": {"a": 8.507}, "sites": [["K", "8c", 0.25, 0.25, 0.25], ["Ca", "2a", 0, 0, 0], ["Pu", "6b", 0, 0.5, 0.5], ["O", "12d", 0.25, 0, 0.5], ["O", "12e", 0.2749, 0, 0]], "relaxed_in": "r²SCAN", "starting_structure": "a calculated one from the Alexandria database"}, "ground_state": {"method": "r²SCAN", "program": "dft", "energy_above_hull_meV_per_atom": 0}, "notes_on_the_results": {"notes": ["By their coarse meshes of k-points, the list's energies can be several meV off.", "The pairs that O bridges at over 140° are Pu–O–Pu at 4.25 Å (180°).", "This is the lowest state found from seven collinear starts. The list's distances and energies, per Pu, are from rougher runs with fewer k-points, on the structure relaxed from parallel spins. With the full k-points, and relaxed only where that promised a gain, the best other state of short period (spins opposed in 1/3 of the pairs at 4.25 Å and half at 6.02 Å) lies 12.9 meV per Pu higher. An order that turns over less often, as with two layers up and two down, or unevenly, as with one spin in four, lies closer to parallel spins, at +6.5 meV per Pu with the full k-points, but isn't counted as the best other state. The list leaves out further states, from +27 up."]}}